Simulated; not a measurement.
{"material": "amorphous Si₀.₅Ti₀.₅O₁.₂₂N₀.₅₂ on 4H-SiC", "family": "amorphous insulators on GaN and silicon carbide", "design": {"channel": "4H-SiC", "host": "Si", "guest": "Ti", "share": 0.5, "nitrogen": 0.3}, "what": "one periodic stack of amorphous Si₀.₅Ti₀.₅O₁.₂₂N₀.₅₂ and 4H-SiC(0001), with two interfaces", "formula": "Ti20C120H24N24O56Si140", "method": "Quenched from the melt with the learned potential PET-MAD, and partly relaxed in r²SCAN with the channel's inner planes held. The barriers use this stack's line-up, HSE06 edges for the channel, and dielectric-dependent PBE0 edges for the vibrating glass. The channel is two mirrored halves, whose backs are capped with hydrogen and face each other across a gap.", "check_against_measurements": {"summary": "Barriers for holes were compared with 18 photoemission values from three groups, mostly of simple oxides on GaN. A change of insulator within one group's values was 0.63 eV off, against 1.03 eV for predicting no change, but among the metal oxides alone it was hardly better than predicting no change. Barriers for electrons failed the same check (1.6 eV off, no better than no change), and oxynitrides, the interface's own dipole and the other properties are unchecked.", "properties": {"barrier for holes": {"bar": "missed, with an error in a change of 0.63 eV, where 0.5 was allowed and predicting no change gives 1.03", "least_change_taken_as_resolved": "0.65 eV"}}, "failed": {"barrier for electrons": "an error in a change of 1.63 eV, against a bar of 0.50 and 1.60 for predicting no change"}}, "known_limit": "Against 12 measured cases on GaN and SiC, ten of this method's conduction edges were within about 0.8 eV, as often high as low. MgO's was about 3 eV too low, and that of an oxide of Al and Ti 1.5 eV too high. So a change in the barrier for electrons between insulators was no better than predicting none.", "caveats": ["By our own rule, a cell is partly crystallised if its cations' strongest Bragg peak is over half a perfect crystal's. Glassy ones have 0.15 to 0.4 of it, and some lie between.", "The hybrid's gaps of these glasses can miss those of real films by about 2 eV either way. Silica's is 9.9 eV against a measured 8.9 (Afanas'ev and Stesmans, 2000), and MgO's barriers on GaN are 2.3 eV for holes and 0.1 for electrons, against a measured 1.2 and 2.8 (Supardan and colleagues, 2019)."], "against_photoemission": "This very pair wasn't compared. In the check's SiO₂ on 4H-SiC, the insulator's conduction edge over the channel's valence edge is 0.13 eV above one group's measured value, and the barrier for holes is 0.88 eV above one group's measured value. Nitrogen moves the valence edge, and this design may miss by another amount.", "quench_ps": 13.8, "partly_crystallised": false, "strongest_bragg_peak_of_the_cations": 0.296, "barriers_ev": {"electrons": -0.126, "holes": 1.559}, "r2scan_gap_at_one_k_point_ev": 1.299, "largest_force_left_ev_angstrom": 0.082, "structure_from_learned_potential": {"lattice_angstrom": [[9.228, 5.328, 0.0], [-9.228, 5.328, 0.0], [0.0, 0.0, 45.303]], "sites_fractional": [["Si", 0.0031, 0.5031, 0.607], ["Si", 0.1645, 0.8356, 0.6035], ["Si", 0.9975, 0.0002, 0.6037], ["Si", 0.1627, 0.3329, 0.6054], ["Si", 0.331, 0.6673, 0.6038], ["Si", 0.3344, 0.1716, 0.6055], ["Si", 0.4976, 0.4964, 0.6054], ["Si", 0.6559, 0.8343, 0.6072], ["Si", 0.498, 0.0056, 0.6046], ["Si", 0.6667, 0.3367, 0.6041], ["Si", 0.8365, 0.6736, 0.6057], ["Si", 0.8323, 0.1725, 0.6037], ["C", 0.1647, 0.6681, 0.5905], ["C", 0.3316, 0.0033, 0.5911], ["C", 0.1654, 0.1677, 0.5911], ["C", 0.3318, 0.4993, 0.5916], ["C", 0.4964, 0.8369, 0.5909], ["C", 0.4996, 0.334, 0.5899], ["C", 0.6646, 0.6695, 0.5931], ["C", 0.8284, 0.0005, 0.5926], ["C", 0.6657, 0.169, 0.5903], ["C", 0.836, 0.5048, 0.5923], ["C", 0.9992, 0.8361, 0.5896], ["C", 0.9995, 0.3368, 0.5907], ["Si", 0.1658, 0.6664, 0.5492], ["Si", 0.3332, 0.0008, 0.5493], ["Si", 0.1668, 0.1669, 0.5495], ["Si", 0.333, 0.4994, 0.5497], ["Si", 0.4996, 0.8341, 0.5494], ["Si", 0.4996, 0.3333, 0.549], ["Si", 0.6662, 0.6673, 0.5503], ["Si", 0.8319, 0.9996, 0.5498], ["Si", 0.6664, 0.167, 0.549], ["Si", 0.8343, 0.5011, 0.55], ["Si", 0.9999, 0.8336, 0.5488], ["Si", 0.0001, 0.3344, 0.5493], ["C", 0.1667, 0.5, 0.5356], ["C", 0.3333, 0.8333, 0.5356], ["C", 0.1667, 1.0, 0.5356], ["C", 0.3333, 0.3333, 0.5356], ["C", 0.5, 0.6667, 0.5356], ["C", 0.5, 0.1667, 0.5356], ["C", 0.6667, 0.5, 0.5356], ["C", 0.8333, 0.8333, 0.5356], ["C", 0.6667, 1.0, 0.5356], ["C", 0.8333, 0.3333, 0.5356], ["C", 0.0, 0.6667, 0.5356], ["C", 0.0, 0.1667, 0.5356], ["Si", 0.1667, 0.5, 0.4938], ["Si", 0.3333, 0.8333, 0.4938], ["Si", 0.1667, 1.0, 0.4938], ["Si", 0.3333, 0.3333, 0.4938], ["Si", 0.5, 0.6667, 0.4938], ["Si", 0.5, 0.1667, 0.4938], ["Si", 0.6667, 0.5, 0.4938], ["Si", 0.8333, 0.8333, 0.4938], ["Si", 0.6667, 1.0, 0.4938], ["Si", 0.8333, 0.3333, 0.4938], ["Si", 0.0, 0.6667, 0.4938], ["Si", 0.0, 0.1667, 0.4938], ["C", 0.1667, 0.6667, 0.4798], ["C", 0.3333, 0.0, 0.4798], ["C", 0.1667, 0.1667, 0.4798], ["C", 0.3333, 0.5, 0.4798], ["C", 0.5, 0.8333, 0.4798], ["C", 0.5, 0.3333, 0.4798], ["C", 0.6667, 0.6667, 0.4798], ["C", 0.8333, 0.0, 0.4798], ["C", 0.6667, 0.1667, 0.4798], ["C", 0.8333, 0.5, 0.4798], ["C", 0.0, 0.8333, 0.4798], ["C", 0.0, 0.3333, 0.4798], ["Si", 0.1667, 0.6667, 0.4382], ["Si", 0.3333, 0.0, 0.4382], ["Si", 0.1667, 0.1667, 0.4382], ["Si", 0.3333, 0.5, 0.4382], ["Si", 0.5, 0.8333, 0.4382], ["Si", 0.5, 0.3333, 0.4382], ["Si", 0.6667, 0.6667, 0.4382], ["Si", 0.8333, 0.0, 0.4382], ["Si", 0.6667, 0.1667, 0.4382], ["Si", 0.8333, 0.5, 0.4382], ["Si", 0.0, 0.8333, 0.4382], ["Si", 0.0, 0.3333, 0.4382], ["C", 1.0, 0.5, 0.4244], ["C", 0.1667, 0.8333, 0.4244], ["C", 0.0, 0.0, 0.4244], ["C", 0.1667, 0.3333, 0.4244], ["C", 0.3333, 0.6667, 0.4244], ["C", 0.3333, 0.1667, 0.4244], ["C", 0.5, 0.5, 0.4244], ["C", 0.6667, 0.8333, 0.4244], ["C", 0.5, 1.0, 0.4244], ["C", 0.6667, 0.3333, 0.4244], ["C", 0.8333, 0.6667, 0.4244], ["C", 0.8333, 0.1667, 0.4244], ["Si", 1.0, 0.5, 0.3826], ["Si", 0.1667, 0.8333, 0.3826], ["Si", 0.0, 0.0, 0.3826], ["Si", 0.1667, 0.3333, 0.3826], ["Si", 0.3333, 0.6667, 0.3826], ["Si", 0.3333, 0.1667, 0.3826], ["Si", 0.5, 0.5, 0.3826], ["Si", 0.6667, 0.8333, 0.3826], ["Si", 0.5, 1.0, 0.3826], ["Si", 0.6667, 0.3333, 0.3826], ["Si", 0.8333, 0.6667, 0.3826], ["Si", 0.8333, 0.1667, 0.3826], ["C", 0.1667, 0.6667, 0.3687], ["C", 0.3333, 0.0, 0.3687], ["C", 0.1667, 0.1667, 0.3687], ["C", 0.3333, 0.5, 0.3687], ["C", 0.5, 0.8333, 0.3687], ["C", 0.5, 0.3333, 0.3687], ["C", 0.6667, 0.6667, 0.3687], ["C", 0.8333, 0.0, 0.3687], ["C", 0.6667, 0.1667, 0.3687], ["C", 0.8333, 0.5, 0.3687], ["C", 0.0, 0.8333, 0.3687], ["C", 0.0, 0.3333, 0.3687], ["H", 0.1667, 0.6667, 0.3451], ["H", 0.3333, 0.0, 0.3451], ["H", 0.1667, 0.1667, 0.3451], ["H", 0.3333, 0.5, 0.3451], ["H", 0.5, 0.8333, 0.3451], ["H", 0.5, 0.3333, 0.3451], ["H", 0.6667, 0.6667, 0.3451], ["H", 0.8333, 0.0, 0.3451], ["H", 0.6667, 0.1667, 0.3451], ["H", 0.8333, 0.5, 0.3451], ["H", 0.0, 0.8333, 0.3451], ["H", 0.0, 0.3333, 0.3451], ["Si", 0.9994, 0.5058, 0.999], ["Si", 0.1675, 0.8402, 0.9989], ["Si", 0.9981, 0.0037, 0.0013], ["Si", 0.166, 0.3361, 0.0011], ["Si", 0.3383, 0.6706, 0.9997], ["Si", 0.3317, 0.1713, 0.0004], ["Si", 0.4975, 0.5018, 0.0004], ["Si", 0.6674, 0.843, 0.0039], ["Si", 0.4949, 0.9992, 0.9979], ["Si", 0.6704, 0.3453, 0.9966], ["Si", 0.8308, 0.6746, 0.9999], ["Si", 0.834, 0.1684, 0.9992], ["C", 0.1688, 0.6711, 0.0119], ["C", 0.3336, 0.0048, 0.0131], ["C", 0.1656, 0.1694, 0.0148], ["C", 0.3324, 0.5029, 0.0144], ["C", 0.4979, 0.838, 0.0149], ["C", 0.5022, 0.3365, 0.0134], ["C", 0.6631, 0.6703, 0.0145], ["C", 0.8351, 0.007, 0.0159], ["C", 0.6653, 0.1709, 0.0105], ["C", 0.8343, 0.5068, 0.0132], ["C", 0.0004, 0.8366, 0.0137], ["C", 0.9988, 0.3375, 0.0129], ["Si", 0.1669, 0.6674, 0.0548], ["Si", 0.3337, 0.001, 0.0552], ["Si", 0.1665, 0.1669, 0.056], ["Si", 0.3334, 0.5007, 0.0558], ["Si", 0.4991, 0.8342, 0.056], ["Si", 0.501, 0.3337, 0.0552], ["Si", 0.6658, 0.6666, 0.0559], ["Si", 0.834, 0.0018, 0.0566], ["Si", 0.666, 0.1676, 0.0542], ["Si", 0.8332, 0.501, 0.0551], ["Si", 0.0003, 0.8336, 0.0554], ["Si", 0.9995, 0.334, 0.0552], ["C", 0.1667, 0.5, 0.0694], ["C", 0.3333, 0.8333, 0.0694], ["C", 0.1667, 1.0, 0.0694], ["C", 0.3333, 0.3333, 0.0694], ["C", 0.5, 0.6667, 0.0694], ["C", 0.5, 0.1667, 0.0694], ["C", 0.6667, 0.5, 0.0694], ["C", 0.8333, 0.8333, 0.0694], ["C", 0.6667, 1.0, 0.0694], ["C", 0.8333, 0.3333, 0.0694], ["C", 0.0, 0.6667, 0.0694], ["C", 0.0, 0.1667, 0.0694], ["Si", 0.1667, 0.5, 0.1112], ["Si", 0.3333, 0.8333, 0.1112], ["Si", 0.1667, 1.0, 0.1112], ["Si", 0.3333, 0.3333, 0.1112], ["Si", 0.5, 0.6667, 0.1112], ["Si", 0.5, 0.1667, 0.1112], ["Si", 0.6667, 0.5, 0.1112], ["Si", 0.8333, 0.8333, 0.1112], ["Si", 0.6667, 1.0, 0.1112], ["Si", 0.8333, 0.3333, 0.1112], ["Si", 0.0, 0.6667, 0.1112], ["Si", 0.0, 0.1667, 0.1112], ["C", 0.1667, 0.6667, 0.1251], ["C", 0.3333, 0.0, 0.1251], ["C", 0.1667, 0.1667, 0.1251], ["C", 0.3333, 0.5, 0.1251], ["C", 0.5, 0.8333, 0.1251], ["C", 0.5, 0.3333, 0.1251], ["C", 0.6667, 0.6667, 0.1251], ["C", 0.8333, 0.0, 0.1251], ["C", 0.6667, 0.1667, 0.1251], ["C", 0.8333, 0.5, 0.1251], ["C", 0.0, 0.8333, 0.1251], ["C", 0.0, 0.3333, 0.1251], ["Si", 0.1667, 0.6667, 0.1667], ["Si", 0.3333, 0.0, 0.1667], ["Si", 0.1667, 0.1667, 0.1667], ["Si", 0.3333, 0.5, 0.1667], ["Si", 0.5, 0.8333, 0.1667], ["Si", 0.5, 0.3333, 0.1667], ["Si", 0.6667, 0.6667, 0.1667], ["Si", 0.8333, 0.0, 0.1667], ["Si", 0.6667, 0.1667, 0.1667], ["Si", 0.8333, 0.5, 0.1667], ["Si", 0.0, 0.8333, 0.1667], ["Si", 0.0, 0.3333, 0.1667], ["C", 1.0, 0.5, 0.1805], ["C", 0.1667, 0.8333, 0.1805], ["C", 0.0, 0.0, 0.1805], ["C", 0.1667, 0.3333, 0.1805], ["C", 0.3333, 0.6667, 0.1805], ["C", 0.3333, 0.1667, 0.1805], ["C", 0.5, 0.5, 0.1805], ["C", 0.6667, 0.8333, 0.1805], ["C", 0.5, 1.0, 0.1805], ["C", 0.6667, 0.3333, 0.1805], ["C", 0.8333, 0.6667, 0.1805], ["C", 0.8333, 0.1667, 0.1805], ["Si", 1.0, 0.5, 0.2223], ["Si", 0.1667, 0.8333, 0.2223], ["Si", 0.0, 0.0, 0.2223], ["Si", 0.1667, 0.3333, 0.2223], ["Si", 0.3333, 0.6667, 0.2223], ["Si", 0.3333, 0.1667, 0.2223], ["Si", 0.5, 0.5, 0.2223], ["Si", 0.6667, 0.8333, 0.2223], ["Si", 0.5, 1.0, 0.2223], ["Si", 0.6667, 0.3333, 0.2223], ["Si", 0.8333, 0.6667, 0.2223], ["Si", 0.8333, 0.1667, 0.2223], ["C", 0.1667, 0.6667, 0.2362], ["C", 0.3333, 0.0, 0.2362], ["C", 0.1667, 0.1667, 0.2362], ["C", 0.3333, 0.5, 0.2362], ["C", 0.5, 0.8333, 0.2362], ["C", 0.5, 0.3333, 0.2362], ["C", 0.6667, 0.6667, 0.2362], ["C", 0.8333, 0.0, 0.2362], ["C", 0.6667, 0.1667, 0.2362], ["C", 0.8333, 0.5, 0.2362], ["C", 0.0, 0.8333, 0.2362], ["C", 0.0, 0.3333, 0.2362], ["H", 0.1667, 0.6667, 0.2599], ["H", 0.3333, 0.0, 0.2599], ["H", 0.1667, 0.1667, 0.2599], ["H", 0.3333, 0.5, 0.2599], ["H", 0.5, 0.8333, 0.2599], ["H", 0.5, 0.3333, 0.2599], ["H", 0.6667, 0.6667, 0.2599], ["H", 0.8333, 0.0, 0.2599], ["H", 0.6667, 0.1667, 0.2599], ["H", 0.8333, 0.5, 0.2599], ["H", 0.0, 0.8333, 0.2599], ["H", 0.0, 0.3333, 0.2599], ["N", 0.506, 0.198, 0.6858], ["O", 0.1829, 0.5583, 0.7849], ["O", 0.3779, 0.0875, 0.9093], ["O", 0.8996, 0.7953, 0.6917], ["O", 0.5846, 0.7267, 0.6949], ["O", 0.3671, 0.3155, 0.7531], ["O", 0.573, 0.8623, 0.8647], ["O", 0.8429, 0.1652, 0.963], ["O", 0.9529, 0.1448, 0.9093], ["Ti", 0.42, 0.413, 0.8838], ["Si", 0.8571, 0.4477, 0.9392], ["O", 0.9981, 0.9874, 0.6402], ["Ti", 0.7162, 0.4148, 0.8115], ["O", 0.3035, 0.3297, 0.9157], ["N", 0.3916, 0.8297, 0.6853], ["Si", 0.8344, 0.1665, 0.9277], ["O", 0.3213, 0.1856, 0.9642], ["Si", 0.5637, 0.9698, 0.8877], ["Ti", 0.1858, 0.6882, 0.6607], ["O", 0.4743, 0.9691, 0.9617], ["N", 0.1553, 0.8348, 0.6421], ["O", 0.4816, 0.6931, 0.769], ["Si", 0.9832, 0.7475, 0.8993], ["Ti", 0.213, 0.1231, 0.8418], ["Si", 0.7306, 0.2376, 0.8501], ["O", 0.6365, 0.3088, 0.7391], ["N", 0.0266, 0.5057, 0.6456], ["N", 0.7441, 0.2498, 0.8109], ["O", 0.1535, 0.8041, 0.9044], ["Ti", 0.0979, 0.9357, 0.7237], ["O", 0.8585, 0.9621, 0.8621], ["Si", 0.8008, 0.3425, 0.7324], ["N", 0.8859, 0.7025, 0.8656], ["O", 0.7486, 0.6277, 0.7398], ["Ti", 0.1709, 0.1794, 0.6685], ["O", 0.5321, 0.3576, 0.8002], ["O", 0.1808, 0.3345, 0.9651], ["N", 0.8194, 0.2851, 0.6979], ["Si", 0.3514, 0.6073, 0.7932], ["N", 0.084, 0.0772, 0.7464], ["O", 0.9503, 0.8679, 0.9129], ["N", 0.137, 0.3101, 0.6428], ["Si", 0.2886, 0.8222, 0.7147], ["O", 0.9436, 0.1576, 0.7944], ["O", 0.0407, 0.9555, 0.8227], ["Ti", 0.0154, 0.0362, 0.7868], ["N", 0.0176, 0.1917, 0.6956], ["O", 0.6825, 0.0263, 0.9152], ["N", 0.4799, 0.4769, 0.9625], ["Si", 0.5574, 0.8406, 0.6757], ["O", 0.4958, 0.4722, 0.6409], ["Si", 0.4123, 0.1203, 0.8738], ["O", 0.1497, 0.4295, 0.7342], ["O", 0.3703, 0.6793, 0.9635], ["Ti", 0.6612, 0.1883, 0.6663], ["O", 0.3273, 0.6703, 0.6395], ["Ti", 0.4398, 0.2162, 0.7234], ["Ti", 0.7057, 0.6535, 0.7013], ["Si", 0.5092, 0.7086, 0.848], ["O", 0.6495, 0.7077, 0.8337], ["N", 0.1408, 0.989, 0.6817], ["O", 0.6286, 0.741, 0.9238], ["O", 0.4151, 0.5688, 0.8684], ["Ti", 0.8318, 0.8525, 0.9431], ["O", 0.0226, 0.792, 0.7528], ["Ti", 0.9914, 0.3243, 0.6637], ["O", 0.3489, 0.4569, 0.8002], ["O", 0.9919, 0.5051, 0.9624], ["N", 0.5703, 0.1124, 0.8684], ["N", 0.8077, 0.6906, 0.9625], ["Si", 0.8854, 0.6309, 0.7575], ["O", 0.9774, 0.9959, 0.9658], ["Si", 0.5211, 0.3486, 0.6599], ["O", 0.7571, 0.9397, 0.7359], ["Ti", 0.8312, 0.1097, 0.7125], ["O", 0.6587, 0.9901, 0.7873], ["O", 0.8444, 0.3162, 0.9185], ["O", 0.2689, 0.9956, 0.856], ["O", 0.1088, 0.1967, 0.8603], ["O", 0.1298, 0.7342, 0.6973], ["Si", 0.1254, 0.5503, 0.751], ["O", 0.5005, 0.0258, 0.641], ["Si", 0.7678, 0.5286, 0.88], ["O", 0.8167, 0.2146, 0.7522], ["Si", 0.3778, 0.3316, 0.7888], ["N", 0.3057, 0.2695, 0.7], ["O", 0.4249, 0.8601, 0.9092], ["Si", 0.3186, 0.329, 0.9507], ["N", 0.4004, 0.2622, 0.8591], ["Ti", 0.1829, 0.2731, 0.7284], ["O", 0.2534, 0.714, 0.742], ["O", 0.2394, 0.1801, 0.8012], ["Si", 0.7916, 0.1564, 0.7877], ["Si", 0.0, 0.8494, 0.6595], ["O", 0.4003, 0.7059, 0.8225], ["O", 0.8317, 0.8642, 0.7896], ["Ti", 0.5237, 0.8102, 0.9413], ["Ti", 0.2995, 0.919, 0.9302], ["O", 0.6773, 0.0104, 0.6854], ["O", 0.8296, 0.1933, 0.6403], ["N", 0.3136, 0.9953, 0.723], ["N", 0.657, 0.3316, 0.6416], ["N", 0.8768, 0.5692, 0.912], ["Ti", 0.649, 0.5297, 0.9398], ["N", 0.7472, 0.4061, 0.8533], ["O", 0.8373, 0.5839, 0.792], ["N", 0.609, 0.4867, 0.8971], ["O", 0.8637, 0.7054, 0.6412], ["N", 0.6959, 0.3888, 0.9585], ["Ti", 0.8504, 0.8209, 0.839], ["Ti", 0.6707, 0.8449, 0.7692], ["O", 0.8573, 0.2071, 0.8615], ["O", 0.6787, 0.877, 0.9683], ["O", 0.6255, 0.8352, 0.6428], ["O", 0.6148, 0.4733, 0.687], ["Ti", 0.3305, 0.017, 0.6703], ["Si", 0.9474, 0.1295, 0.8733], ["N", 0.9419, 0.5087, 0.7454], ["O", 0.1791, 0.858, 0.963], ["N", 0.3458, 0.1875, 0.6442]]}, "structure_after_r2scan": {"lattice_angstrom": [[9.228, 5.328, 0.0], [-9.228, 5.328, 0.0], [0.0, 0.0, 45.303]], "sites_fractional": [["Si", 0.004, 0.4996, 0.6068], ["Si", 0.1655, 0.8323, 0.6035], ["Si", 0.999, 0.9976, 0.6039], ["Si", 0.1639, 0.3296, 0.6056], ["Si", 0.333, 0.6651, 0.6037], ["Si", 0.3358, 0.1689, 0.6056], ["Si", 0.4996, 0.4943, 0.6054], ["Si", 0.6574, 0.8312, 0.6069], ["Si", 0.4992, 0.0025, 0.6047], ["Si", 0.6681, 0.3339, 0.6042], ["Si", 0.8371, 0.6712, 0.6054], ["Si", 0.8332, 0.1692, 0.6036], ["C", 0.1661, 0.6654, 0.5906], ["C", 0.3327, 0.0008, 0.5913], ["C", 0.1666, 0.1651, 0.5913], ["C", 0.3333, 0.4971, 0.5919], ["C", 0.4979, 0.8347, 0.5909], ["C", 0.5009, 0.332, 0.59], ["C", 0.6657, 0.6672, 0.593], ["C", 0.83, 0.9982, 0.5928], ["C", 0.6668, 0.1664, 0.5904], ["C", 0.8369, 0.5025, 0.5925], ["C", 0.0003, 0.8339, 0.5897], ["C", 0.0004, 0.3337, 0.5908], ["Si", 0.1659, 0.666, 0.5492], ["Si", 0.3332, 0.0004, 0.5494], ["Si", 0.167, 0.1665, 0.5495], ["Si", 0.3331, 0.499, 0.5497], ["Si", 0.4998, 0.8338, 0.5494], ["Si", 0.4998, 0.3328, 0.5491], ["Si", 0.6663, 0.6668, 0.5502], ["Si", 0.8322, 0.9993, 0.5498], ["Si", 0.6664, 0.1665, 0.549], ["Si", 0.8345, 0.5007, 0.55], ["Si", 0.0001, 0.8333, 0.5488], ["Si", 0.0003, 0.334, 0.5493], ["C", 0.1667, 0.5, 0.5356], ["C", 0.3333, 0.8333, 0.5356], ["C", 0.1667, 1.0, 0.5356], ["C", 0.3333, 0.3333, 0.5356], ["C", 0.5, 0.6667, 0.5356], ["C", 0.5, 0.1667, 0.5356], ["C", 0.6667, 0.5, 0.5356], ["C", 0.8333, 0.8333, 0.5356], ["C", 0.6667, 1.0, 0.5356], ["C", 0.8333, 0.3333, 0.5356], ["C", 0.0, 0.6667, 0.5356], ["C", 0.0, 0.1667, 0.5356], ["Si", 0.1667, 0.5, 0.4938], ["Si", 0.3333, 0.8333, 0.4938], ["Si", 0.1667, 1.0, 0.4938], ["Si", 0.3333, 0.3333, 0.4938], ["Si", 0.5, 0.6667, 0.4938], ["Si", 0.5, 0.1667, 0.4938], ["Si", 0.6667, 0.5, 0.4938], ["Si", 0.8333, 0.8333, 0.4938], ["Si", 0.6667, 1.0, 0.4938], ["Si", 0.8333, 0.3333, 0.4938], ["Si", 0.0, 0.6667, 0.4938], ["Si", 0.0, 0.1667, 0.4938], ["C", 0.1667, 0.6667, 0.4798], ["C", 0.3333, 0.0, 0.4798], ["C", 0.1667, 0.1667, 0.4798], ["C", 0.3333, 0.5, 0.4798], ["C", 0.5, 0.8333, 0.4798], ["C", 0.5, 0.3333, 0.4798], ["C", 0.6667, 0.6667, 0.4798], ["C", 0.8333, 0.0, 0.4798], ["C", 0.6667, 0.1667, 0.4798], ["C", 0.8333, 0.5, 0.4798], ["C", 0.0, 0.8333, 0.4798], ["C", 0.0, 0.3333, 0.4798], ["Si", 0.1667, 0.6667, 0.4382], ["Si", 0.3333, 0.0, 0.4382], ["Si", 0.1667, 0.1667, 0.4382], ["Si", 0.3333, 0.5, 0.4382], ["Si", 0.5, 0.8333, 0.4382], ["Si", 0.5, 0.3333, 0.4382], ["Si", 0.6667, 0.6667, 0.4382], ["Si", 0.8333, 0.0, 0.4382], ["Si", 0.6667, 0.1667, 0.4382], ["Si", 0.8333, 0.5, 0.4382], ["Si", 0.0, 0.8333, 0.4382], ["Si", 0.0, 0.3333, 0.4382], ["C", 1.0, 0.5, 0.4244], ["C", 0.1667, 0.8333, 0.4244], ["C", 0.0, 0.0, 0.4244], ["C", 0.1667, 0.3333, 0.4244], ["C", 0.3333, 0.6667, 0.4244], ["C", 0.3333, 0.1667, 0.4244], ["C", 0.5, 0.5, 0.4244], ["C", 0.6667, 0.8333, 0.4244], ["C", 0.5, 1.0, 0.4244], ["C", 0.6667, 0.3333, 0.4244], ["C", 0.8333, 0.6667, 0.4244], ["C", 0.8333, 0.1667, 0.4244], ["Si", 1.0, 0.5, 0.3826], ["Si", 0.1667, 0.8333, 0.3826], ["Si", 0.0, 0.0, 0.3826], ["Si", 0.1667, 0.3333, 0.3826], ["Si", 0.3333, 0.6667, 0.3826], ["Si", 0.3333, 0.1667, 0.3826], ["Si", 0.5, 0.5, 0.3826], ["Si", 0.6667, 0.8333, 0.3826], ["Si", 0.5, 1.0, 0.3826], ["Si", 0.6667, 0.3333, 0.3826], ["Si", 0.8333, 0.6667, 0.3826], ["Si", 0.8333, 0.1667, 0.3826], ["C", 0.1667, 0.6667, 0.3687], ["C", 0.3333, 0.0, 0.3687], ["C", 0.1667, 0.1667, 0.3687], ["C", 0.3333, 0.5, 0.3687], ["C", 0.5, 0.8333, 0.3687], ["C", 0.5, 0.3333, 0.3687], ["C", 0.6667, 0.6667, 0.3687], ["C", 0.8333, 0.0, 0.3687], ["C", 0.6667, 0.1667, 0.3687], ["C", 0.8333, 0.5, 0.3687], ["C", 0.0, 0.8333, 0.3687], ["C", 0.0, 0.3333, 0.3687], ["H", 0.1667, 0.6667, 0.3451], ["H", 0.3333, 0.0, 0.3451], ["H", 0.1667, 0.1667, 0.3451], ["H", 0.3333, 0.5, 0.3451], ["H", 0.5, 0.8333, 0.3451], ["H", 0.5, 0.3333, 0.3451], ["H", 0.6667, 0.6667, 0.3451], ["H", 0.8333, 0.0, 0.3451], ["H", 0.6667, 0.1667, 0.3451], ["H", 0.8333, 0.5, 0.3451], ["H", 0.0, 0.8333, 0.3451], ["H", 0.0, 0.3333, 0.3451], ["Si", 0.9988, 0.5008, 0.9991], ["Si", 0.1676, 0.8367, 0.999], ["Si", 0.998, 0.9998, 0.0013], ["Si", 0.1663, 0.3328, 0.001], ["Si", 0.3381, 0.6666, 0.9999], ["Si", 0.3315, 0.1676, 0.0006], ["Si", 0.4976, 0.4979, 0.0006], ["Si", 0.6678, 0.839, 0.0038], ["Si", 0.4947, 0.9946, 0.9977], ["Si", 0.6698, 0.3405, 0.9969], ["Si", 0.831, 0.67, 0.0001], ["Si", 0.8338, 0.1643, 0.9994], ["C", 0.1684, 0.6675, 0.0118], ["C", 0.3338, 0.0017, 0.0131], ["C", 0.1651, 0.1661, 0.0147], ["C", 0.3323, 0.4996, 0.0145], ["C", 0.4985, 0.8345, 0.0148], ["C", 0.502, 0.333, 0.0136], ["C", 0.6635, 0.6671, 0.0145], ["C", 0.8351, 0.0035, 0.0158], ["C", 0.6653, 0.167, 0.0104], ["C", 0.8344, 0.503, 0.0133], ["C", 0.0005, 0.8334, 0.0138], ["C", 0.9989, 0.3338, 0.0129], ["Si", 0.1669, 0.6667, 0.0547], ["Si", 0.3337, 0.0005, 0.0551], ["Si", 0.1662, 0.1663, 0.0559], ["Si", 0.3334, 0.5002, 0.0558], ["Si", 0.4992, 0.8337, 0.0559], ["Si", 0.501, 0.3331, 0.0553], ["Si", 0.6657, 0.6661, 0.0559], ["Si", 0.834, 0.0013, 0.0564], ["Si", 0.6658, 0.1667, 0.0542], ["Si", 0.8333, 0.5005, 0.0551], ["Si", 0.0002, 0.833, 0.0554], ["Si", 0.9996, 0.3332, 0.0552], ["C", 0.1667, 0.5, 0.0694], ["C", 0.3333, 0.8333, 0.0694], ["C", 0.1667, 1.0, 0.0694], ["C", 0.3333, 0.3333, 0.0694], ["C", 0.5, 0.6667, 0.0694], ["C", 0.5, 0.1667, 0.0694], ["C", 0.6667, 0.5, 0.0694], ["C", 0.8333, 0.8333, 0.0694], ["C", 0.6667, 1.0, 0.0694], ["C", 0.8333, 0.3333, 0.0694], ["C", 0.0, 0.6667, 0.0694], ["C", 0.0, 0.1667, 0.0694], ["Si", 0.1667, 0.5, 0.1112], ["Si", 0.3333, 0.8333, 0.1112], ["Si", 0.1667, 1.0, 0.1112], ["Si", 0.3333, 0.3333, 0.1112], ["Si", 0.5, 0.6667, 0.1112], ["Si", 0.5, 0.1667, 0.1112], ["Si", 0.6667, 0.5, 0.1112], ["Si", 0.8333, 0.8333, 0.1112], ["Si", 0.6667, 1.0, 0.1112], ["Si", 0.8333, 0.3333, 0.1112], ["Si", 0.0, 0.6667, 0.1112], ["Si", 0.0, 0.1667, 0.1112], ["C", 0.1667, 0.6667, 0.1251], ["C", 0.3333, 0.0, 0.1251], ["C", 0.1667, 0.1667, 0.1251], ["C", 0.3333, 0.5, 0.1251], ["C", 0.5, 0.8333, 0.1251], ["C", 0.5, 0.3333, 0.1251], ["C", 0.6667, 0.6667, 0.1251], ["C", 0.8333, 0.0, 0.1251], ["C", 0.6667, 0.1667, 0.1251], ["C", 0.8333, 0.5, 0.1251], ["C", 0.0, 0.8333, 0.1251], ["C", 0.0, 0.3333, 0.1251], ["Si", 0.1667, 0.6667, 0.1667], ["Si", 0.3333, 0.0, 0.1667], ["Si", 0.1667, 0.1667, 0.1667], ["Si", 0.3333, 0.5, 0.1667], ["Si", 0.5, 0.8333, 0.1667], ["Si", 0.5, 0.3333, 0.1667], ["Si", 0.6667, 0.6667, 0.1667], ["Si", 0.8333, 0.0, 0.1667], ["Si", 0.6667, 0.1667, 0.1667], ["Si", 0.8333, 0.5, 0.1667], ["Si", 0.0, 0.8333, 0.1667], ["Si", 0.0, 0.3333, 0.1667], ["C", 1.0, 0.5, 0.1805], ["C", 0.1667, 0.8333, 0.1805], ["C", 0.0, 0.0, 0.1805], ["C", 0.1667, 0.3333, 0.1805], ["C", 0.3333, 0.6667, 0.1805], ["C", 0.3333, 0.1667, 0.1805], ["C", 0.5, 0.5, 0.1805], ["C", 0.6667, 0.8333, 0.1805], ["C", 0.5, 1.0, 0.1805], ["C", 0.6667, 0.3333, 0.1805], ["C", 0.8333, 0.6667, 0.1805], ["C", 0.8333, 0.1667, 0.1805], ["Si", 1.0, 0.5, 0.2223], ["Si", 0.1667, 0.8333, 0.2223], ["Si", 0.0, 0.0, 0.2223], ["Si", 0.1667, 0.3333, 0.2223], ["Si", 0.3333, 0.6667, 0.2223], ["Si", 0.3333, 0.1667, 0.2223], ["Si", 0.5, 0.5, 0.2223], ["Si", 0.6667, 0.8333, 0.2223], ["Si", 0.5, 1.0, 0.2223], ["Si", 0.6667, 0.3333, 0.2223], ["Si", 0.8333, 0.6667, 0.2223], ["Si", 0.8333, 0.1667, 0.2223], ["C", 0.1667, 0.6667, 0.2362], ["C", 0.3333, 0.0, 0.2362], ["C", 0.1667, 0.1667, 0.2362], ["C", 0.3333, 0.5, 0.2362], ["C", 0.5, 0.8333, 0.2362], ["C", 0.5, 0.3333, 0.2362], ["C", 0.6667, 0.6667, 0.2362], ["C", 0.8333, 0.0, 0.2362], ["C", 0.6667, 0.1667, 0.2362], ["C", 0.8333, 0.5, 0.2362], ["C", 0.0, 0.8333, 0.2362], ["C", 0.0, 0.3333, 0.2362], ["H", 0.1667, 0.6667, 0.2599], ["H", 0.3333, 0.0, 0.2599], ["H", 0.1667, 0.1667, 0.2599], ["H", 0.3333, 0.5, 0.2599], ["H", 0.5, 0.8333, 0.2599], ["H", 0.5, 0.3333, 0.2599], ["H", 0.6667, 0.6667, 0.2599], ["H", 0.8333, 0.0, 0.2599], ["H", 0.6667, 0.1667, 0.2599], ["H", 0.8333, 0.5, 0.2599], ["H", 0.0, 0.8333, 0.2599], ["H", 0.0, 0.3333, 0.2599], ["N", 0.5098, 0.1882, 0.6863], ["O", 0.1887, 0.5435, 0.7845], ["O", 0.377, 0.0719, 0.9097], ["O", 0.9031, 0.7846, 0.6917], ["O", 0.5893, 0.7192, 0.6948], ["O", 0.3701, 0.2987, 0.7535], ["O", 0.5756, 0.8452, 0.865], ["O", 0.8421, 0.1561, 0.9632], ["O", 0.952, 0.1311, 0.9098], ["Ti", 0.4214, 0.3981, 0.8835], ["Si", 0.853, 0.4329, 0.9396], ["O", 0.0028, 0.9838, 0.6405], ["Ti", 0.7207, 0.3991, 0.8114], ["O", 0.3072, 0.3215, 0.9157], ["N", 0.3958, 0.8232, 0.6852], ["Si", 0.8326, 0.1531, 0.9279], ["O", 0.3218, 0.1814, 0.9644], ["Si", 0.5639, 0.9521, 0.8878], ["Ti", 0.1872, 0.6818, 0.6604], ["O", 0.4725, 0.9597, 0.9617], ["N", 0.1555, 0.8271, 0.6421], ["O", 0.4844, 0.6745, 0.768], ["Si", 0.9855, 0.7312, 0.8997], ["Ti", 0.2126, 0.1054, 0.8421], ["Si", 0.7291, 0.2184, 0.8502], ["O", 0.64, 0.2944, 0.7395], ["N", 0.0285, 0.498, 0.6457], ["N", 0.7466, 0.2327, 0.8111], ["O", 0.1547, 0.7855, 0.9051], ["Ti", 0.1008, 0.9249, 0.7237], ["O", 0.8593, 0.9427, 0.8634], ["Si", 0.8051, 0.3301, 0.7326], ["N", 0.889, 0.6848, 0.8658], ["O", 0.7523, 0.614, 0.7392], ["Ti", 0.1703, 0.1706, 0.6688], ["O", 0.5352, 0.3394, 0.8005], ["O", 0.1833, 0.3316, 0.965], ["N", 0.8234, 0.275, 0.6978], ["Si", 0.3567, 0.5909, 0.7927], ["N", 0.0879, 0.0651, 0.7464], ["O", 0.9526, 0.8522, 0.913], ["N", 0.1395, 0.3027, 0.6433], ["Si", 0.2924, 0.8114, 0.7146], ["O", 0.9436, 0.1386, 0.7944], ["O", 0.0383, 0.9375, 0.8226], ["Ti", 0.0141, 0.0162, 0.7868], ["N", 0.0213, 0.1792, 0.6957], ["O", 0.6823, 0.0101, 0.9155], ["N", 0.4815, 0.4721, 0.9625], ["Si", 0.5607, 0.8326, 0.6754], ["O", 0.4993, 0.4677, 0.6409], ["Si", 0.4105, 0.1013, 0.8741], ["O", 0.1529, 0.4178, 0.7335], ["O", 0.3694, 0.6718, 0.9637], ["Ti", 0.6639, 0.182, 0.6662], ["O", 0.3297, 0.667, 0.6394], ["Ti", 0.443, 0.2017, 0.7243], ["Ti", 0.7093, 0.6438, 0.701], ["Si", 0.5129, 0.693, 0.8476], ["O", 0.6534, 0.6904, 0.8339], ["N", 0.1428, 0.9786, 0.6817], ["O", 0.6295, 0.7238, 0.9241], ["O", 0.4155, 0.5524, 0.8675], ["Ti", 0.8359, 0.8437, 0.9431], ["O", 0.0241, 0.7809, 0.753], ["Ti", 0.9938, 0.3187, 0.6639], ["O", 0.3536, 0.4408, 0.8005], ["O", 0.9885, 0.493, 0.9626], ["N", 0.5687, 0.0937, 0.8685], ["N", 0.8076, 0.6809, 0.9625], ["Si", 0.8885, 0.6182, 0.7574], ["O", 0.9773, 0.9877, 0.9657], ["Si", 0.522, 0.342, 0.6595], ["O", 0.7634, 0.9285, 0.735], ["Ti", 0.8339, 0.0974, 0.7124], ["O", 0.6598, 0.9732, 0.7862], ["O", 0.8382, 0.3006, 0.9188], ["O", 0.2667, 0.9769, 0.8563], ["O", 0.1075, 0.1784, 0.8606], ["O", 0.1335, 0.725, 0.6971], ["Si", 0.1299, 0.5382, 0.7509], ["O", 0.5012, 0.0196, 0.6412], ["Si", 0.7684, 0.5114, 0.8801], ["O", 0.8197, 0.2006, 0.752], ["Si", 0.3808, 0.3137, 0.7893], ["N", 0.3081, 0.258, 0.7003], ["O", 0.4257, 0.8438, 0.9092], ["Si", 0.3201, 0.3241, 0.9508], ["N", 0.3988, 0.243, 0.8595], ["Ti", 0.1864, 0.2601, 0.7287], ["O", 0.2568, 0.703, 0.7418], ["O", 0.2419, 0.1621, 0.8014], ["Si", 0.793, 0.1394, 0.7874], ["Si", 0.0026, 0.8423, 0.6594], ["O", 0.4077, 0.693, 0.8216], ["O", 0.8309, 0.8473, 0.7883], ["Ti", 0.5245, 0.795, 0.9412], ["Ti", 0.2999, 0.9045, 0.9308], ["O", 0.6801, 0.0029, 0.6851], ["O", 0.8322, 0.1899, 0.6404], ["N", 0.3175, 0.9852, 0.7228], ["N", 0.6585, 0.325, 0.6418], ["N", 0.8751, 0.5543, 0.9124], ["Ti", 0.6482, 0.5225, 0.9396], ["N", 0.7474, 0.3882, 0.8533], ["O", 0.838, 0.5699, 0.7918], ["N", 0.6094, 0.4713, 0.8971], ["O", 0.8643, 0.7013, 0.6411], ["N", 0.6939, 0.3808, 0.9588], ["Ti", 0.8527, 0.8029, 0.84], ["Ti", 0.6725, 0.829, 0.768], ["O", 0.8544, 0.186, 0.8617], ["O", 0.68, 0.867, 0.968], ["O", 0.6276, 0.8289, 0.6426], ["O", 0.6126, 0.4626, 0.6873], ["Ti", 0.3359, 0.0122, 0.6706], ["Si", 0.9466, 0.1112, 0.8739], ["N", 0.9457, 0.4962, 0.7457], ["O", 0.1783, 0.8524, 0.963], ["N", 0.3491, 0.1823, 0.6447]]}, "definitions": "The barrier for holes is the channel's valence edge less the insulator's, and that for electrons is the insulator's conduction edge less the channel's. By our own rule, the glass's valence edge passes over one filled level for every 20 anions, which in oxides usually puts it 0.2 to 0.7 eV under the highest, and with nitrogen can put it further. Its conduction edge passes over up to as many empty levels that are spread over fewer than ten atoms.", "run_times": ["r²SCAN and HSE06 on the channel's crystal (8 atoms): 8 s on 16 vCPUs (Intel Xeon).", "melt, quench and vibrations of the glass with PET-MAD, 6 runs (115 atoms): 1,496 to 3,101 s each on 4 vCPUs (AMD EPYC).", "r²SCAN relaxation of the glass in the DFT code, 6 runs (115 atoms): 349 to 1,073 s each on 16 vCPUs (Intel Xeon).", "levels of the glass in the DFT code, once with HSE06 and twice with dielectric-dependent PBE0, 6 runs (115 atoms): 582 to 804 s each on 16 vCPUs (Intel Xeon).", "melt and quench of the insulator on the channel with PET-MAD, 10 runs (288 atoms): 1,147 to 1,792 s each on 16 vCPUs (AMD EPYC).", "r²SCAN relaxation of the stack in the DFT code, 10 runs (384 atoms): 195 to 836 s each on 16 vCPUs (Intel Xeon)."]}